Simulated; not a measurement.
{"formula": "Zr3AuIn2", "space_group": "P4/mmm", "property": "surface energy and work function", "of": {"face": "(1 0 3)", "termination": "Zr3AuIn2, with Zr3AuIn2 at 2.53 Å beneath it as cut"}, "method": {"name": "r²SCAN on a slab", "program": "dft", "known_error": "In our r²SCAN tests, work functions were 0.2 eV too low on average and up to 0.7 (37 faces of 16 crystals), and five elements' mean surface energies within 21% of measurement; compounds' are untested."}, "notes": ["The surface stress is rough: in our test on one face of a metal, it went from 0.8 to 1.9 N/m with the mesh and the thickness.", "The slab is bare and stoichiometric. A learned potential (PET-OMat) chose its cut and starting positions, from which r²SCAN relaxed it. A reconstruction may have been missed, and no other thickness was tried.", "The values leave out spin–orbit coupling."], "values": {"surface_energy_J_per_m2": 1.42, "work_function_eV": 4.14, "tensile_surface_stress_averaged_over_directions_N_per_m": 1.8, "outer_atoms_move_out_from_slab_middle_A": {"Zr": -0.09, "In": 0.16, "Au": -0.1}}, "structure": {"cell": {"a": 3.137, "c": 12.85}, "sites": [["Zr", "1a", 0, 0, 0], ["Zr", "2g", 0, 0, 0.3459], ["Au", "1d", 0.5, 0.5, 0.5], ["In", "2h", 0.5, 0.5, 0.173]], "relaxed_in": "r²SCAN", "starting_structure": "a calculated one from the Alexandria database", "slab": {"atoms": 30, "thickness_A": 12.7, "surface_cell": {"a": 3.14, "b": 15.93, "gamma": 90.0}}}, "ground_state": {"method": "r²SCAN", "program": "dft", "energy_above_hull_meV_per_atom": 13, "magnetic_order": "none"}, "notes_on_the_results": {"notes": ["The cut breaks 16.0 Zr–In (3.14 Å), 8.0 Zr–Au (2.97 Å), 6.0 Zr–Zr (3.14 Å), 4.0 In–In (3.14 Å) and 2.0 Au–Au (3.14 Å) bonds per nm², for the two new faces together."]}, "run_times": {"this_property": ["The learned potential PET-OMat, first guess at the structure, which DFT may not use (6 atoms): 9 s on 4 vCPUs (AMD EPYC).", "The learned potential PET-OMat, screening and relaxations of candidate slabs, 3 runs (at most 112 atoms): from 20 s (1 face) to 3.2 min (14 faces) on 16 vCPUs (AMD EPYC), summing to 4.7 min.", "r²SCAN relaxation in a fixed cell, 3 runs (cell with vacuum, 5 steps): from 65 s (30 atoms, 36 k-points) to 2.8 min (60 atoms, 24 k-points) on 16 vCPUs (Intel Xeon), summing to 5.2 min.", "r²SCAN relaxation in a fixed cell, 2 runs (6 atoms, 144 k-points, cell with vacuum): 39 s (4 steps) and 44 s (5 steps) on 4 vCPUs (Intel Xeon).", "r²SCAN single point, 4 runs: from 30 s (30 atoms, 72 k-points, cell with vacuum) to 2.2 min (60 atoms, 54 k-points, cell with vacuum) on 16 vCPUs, summing to 4.4 min.", "r²SCAN single point, 5 runs (6 atoms): from 48 s (324 k-points, cell with vacuum) to 2.6 min (1,872 k-points) on 4 vCPUs (Intel Xeon), summing to 7.2 min.", "Together these used 4.4 vCPU-hours.", "These runs were for 5 cuts of its faces together."]}}